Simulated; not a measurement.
{"formula": "La2Ir2AsPO2", "space_group": "P4mm", "property": "band gap", "method": {"name": "HSE06, without phonons or spin–orbit coupling, but for the values that name the coupling", "program": "dft", "known_error": "In our tests HSE06 closed several narrow gaps, of up to 0.3 eV, and an optical one of 0.75 eV. A zero can also be false where the real crystal has a lower symmetry."}, "notes": ["The calculation keeps the crystal's symmetry, so it could miss a gap that needs orbitals or charges to order, or atoms to pair."], "structure": {"cell": {"a": 4.038, "c": 8.722}, "sites": [["La", "1a", 0, 0, 0], ["La", "1b", 0.5, 0.5, 0.2844], ["Ir", "2c", 0.5, 0, 0.6574], ["As", "1a", 0, 0, 0.491], ["P", "1b", 0.5, 0.5, 0.7956], ["O", "2c", 0.5, 0, 0.1449]], "relaxed_in": "r²SCAN", "starting_structure": "a calculated one from the Open Quantum Materials Database"}, "values": {"band_gap_eV": 0.0, "band_gap_with_spin_orbit_eV": 0.0}, "ground_state": {"method": "r²SCAN", "program": "dft", "energy_above_hull_meV_per_atom": 0, "band_gap_eV": 0.0, "band_gap_with_spin_orbit_eV": 0.0, "magnetic_order": "none"}, "notes_on_the_results": {"notes": ["When HSE06 is made self-consistent with spin–orbit coupling, there is still no gap."]}, "run_times": {"this_property": ["HSE06 single point with band energies (8 atoms, 147 k-points, bands at 11 k-points): 3.0 min on 16 vCPUs (AMD EPYC).", "HSE06 single point (8 atoms, 147 k-points): 25 s on 16 vCPUs (AMD EPYC).", "r²SCAN+SOC single point with band energies (8 atoms, 192 k-points, with a search for the band edges over many further k-points): 27 s on 16 vCPUs (AMD EPYC).", "HSE06+SOC single point with band energies (8 atoms, 147 k-points, bands at 4 k-points): 11 min on 16 vCPUs (AMD EPYC).", "Together these used 3.9 vCPU-hours."]}}